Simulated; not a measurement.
{"formula": "Sr2Cu4AgSb3", "space_group": "P-4m2", "property": "electric field gradients and quadrupole couplings", "method": {"name": "r²SCAN", "program": "dft", "known_error": "In our tests on 74 crystals, 83 quadrupole couplings of various elements lay typically 10% from the measured ones, and within 25% four times in five, though small ones can be far off."}, "notes": ["The gradients are for atoms at rest. Vzz is the tensor's principal value of largest size. A coupling is the size of eQVzz/h, for the isotope's tabulated quadrupole moment Q (Stone, IAEA, INDC(NDS)-0833, 2021). A site's number counts its element's sites in the structure's order.", "Spin–orbit coupling is left out, which can move the gradients at and beside Sb. In our tests it moved some heavy elements' by next to nothing, and Bi's in Bi₂Se₃ by over half."], "caution": "Some of these results are doubtful; see the notes after them.", "values": {"sites": {"Sr": {"Vzz_1e21_V_per_m2": 1.62, "asymmetry": 0.13, "isotope": "87Sr", "quadrupole_coupling_size_MHz": 11.9, "highest_NQR_line_MHz": 1.98}, "Cu1": {"Vzz_1e21_V_per_m2": -0.78, "asymmetry": 0.0, "Vzz_axis": "along c", "isotope": "63Cu", "quadrupole_coupling_size_MHz": 4.14, "highest_NQR_line_MHz": 2.07}, "Cu2": {"Vzz_1e21_V_per_m2": -0.32, "asymmetry": 0.0, "Vzz_axis": "along c", "isotope": "63Cu", "quadrupole_coupling_size_MHz": 1.73, "highest_NQR_line_MHz": 0.863}, "Cu3": {"Vzz_1e21_V_per_m2": 4.27, "asymmetry": 0.35, "Vzz_axis": "at right angles to c", "isotope": "63Cu", "quadrupole_coupling_size_MHz": 22.7, "highest_NQR_line_MHz": 11.6}, "Ag": {"Vzz_1e21_V_per_m2": 9.2, "asymmetry": 0.0}, "Sb1": {"Vzz_1e21_V_per_m2": -18.2, "asymmetry": 0.0, "isotope": "121Sb", "quadrupole_coupling_size_MHz": 239, "highest_NQR_line_MHz": 71.8}, "Sb2": {"Vzz_1e21_V_per_m2": 4.14, "asymmetry": 0.37, "isotope": "121Sb", "quadrupole_coupling_size_MHz": 54.4, "highest_NQR_line_MHz": 15.9}}}, "structure": {"cell": {"a": 4.488, "c": 10.702}, "sites": [["Sr", "2g", 0, 0.5, 0.2453], ["Cu", "1a", 0, 0, 0], ["Cu", "1b", 0.5, 0.5, 0], ["Cu", "2g", 0, 0.5, 0.6274], ["Ag", "1c", 0.5, 0.5, 0.5], ["Sb", "1d", 0, 0, 0.5], ["Sb", "2g", 0, 0.5, 0.8668]], "relaxed_in": "r²SCAN", "starting_structure": "a calculated one from the Alexandria database"}, "ground_state": {"method": "r²SCAN", "program": "dft", "energy_above_hull_meV_per_atom": 48, "magnetic_order": "none"}, "notes_on_the_results": {"notes": ["At Cu2, a coarser mesh of k-points changes the gradient by 7%.", "By Löwdin's projections, Cu1's d orbitals hold 9.79 electrons, and dxy + dx²−y² − (dxz + dyz)/2 − dz² is +0.02, with z along the axis of Vzz; Cu2's d orbitals hold 9.79 electrons, and dxy + dx²−y² − (dxz + dyz)/2 − dz² is +0.01, with z along the axis of Vzz; Cu3's d orbitals hold 9.78 electrons, and dxy + dx²−y² − (dxz + dyz)/2 − dz² is −0.01, with z along the axis of Vzz. These counts move charge from anions to cations, so they compare only between sites with like neighbours, and to about 0.03 electron. A positive imbalance makes Vzz more positive, but uneven p orbitals, which aren't counted, often outweigh it.", "At Sr, Ag, Sb1 and Sb2, a coarser mesh of k-points may change the gradient by up to a quarter, or by 0.04 × 10²¹ V/m² where it is small."]}, "run_times": {"this_property": ["r²SCAN single point with electric field gradients (10 atoms, 1,960 k-points): 49 s on 16 vCPUs (Intel Xeon).", "r²SCAN single point with electric field gradients (10 atoms, 800 k-points): 71 s on 4 vCPUs (AMD EPYC).", "r²SCAN single point (10 atoms, 384 k-points): 65 s on 4 vCPUs (AMD EPYC).", "Together these used 22 vCPU-minutes."]}}